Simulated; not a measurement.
{"material": "amorphous Al₆₇Si₃₃ oxide", "nominal_atomic_percent": {"Al": 25.14, "O": 62.48, "Si": 12.38}, "how_its_cells_were_made": "The learned potential PET-MAD-S 1.6 cooled 6 melts of about 100 atoms (starting temperature 3600 to 4100 K) at 80 to 91 K/ps, with its pressure corrected to DFT's, to 45% of their starting temperature, and then to 300 K in a few ps. VASP, in r²SCAN+rVV10 without spin, then relaxed each glass's atoms and volume at 0 K. Springs kept the hot anions from pairing. So fast a quench leaves more disorder than a real glass has, and the composition may really crystallise or unmix.", "cell": "Number 4 of 6. One cell's values scatter about the glass's.", "atoms_in_the_cell": {"Al": 26, "O": 65, "Si": 13}, "structure": {"method": "A learned potential's quench, last relaxed in r²SCAN+rVV10 by our DFT code.", "cubic_cell_side_angstrom": 10.751, "positions_angstrom": {"Al": [[9.35, 6.95, 5.9], [10.41, 4.91, 7.27], [10.15, 9.03, 0.36], [3.48, 7.97, 3.37], [4.08, 2.42, 4.2], [3.59, 5.49, 10.28], [10.41, 3.05, 10.01], [4.54, 0.85, 1.65], [0.95, 2.84, 5.21], [2.81, 2.87, 0.05], [5.11, 3.93, 1.64], [1.94, 0.74, 6.91], [2.22, 8.31, 10.18], [8.56, 1.21, 0.42], [2.07, 6.62, 7.62], [7.55, 9.42, 4.89], [9.04, 2.43, 3.22], [0.71, 6.15, 0.71], [10.32, 7.68, 8.78], [9.44, 4.55, 1.29], [8.63, 3.5, 5.97], [7.36, 5.19, 3.38], [9.71, 0.7, 5.62], [8.86, 10.17, 2.61], [6.61, 6.39, 0.8], [6.21, 7.86, 6.5]], "O": [[9.59, 4.37, 8.86], [6.13, 3.45, 0.35], [5.82, 7.89, 8.16], [7.01, 1.11, 10.4], [7.58, 2.92, 7.17], [0.7, 1.04, 5.62], [2.79, 6.38, 6.08], [8.17, 6.69, 3.26], [2.31, 6.63, 0.2], [8.58, 4.07, 2.81], [8.92, 5.26, 6.15], [9.92, 9.39, 9.25], [8.36, 1.15, 2.34], [6.08, 5.32, 2.17], [1.45, 4.48, 4.86], [10.32, 7.34, 4.53], [0.2, 4.56, 0.26], [10.42, 6.0, 2.15], [2.33, 2.56, 6.98], [3.58, 6.47, 8.66], [0.68, 0.22, 2.61], [8.7, 6.86, 8.75], [3.07, 6.28, 3.5], [10.42, 3.34, 6.43], [1.42, 7.91, 8.65], [9.83, 8.58, 2.23], [1.01, 0.2, 8.24], [0.06, 2.58, 3.41], [5.54, 2.48, 8.69], [4.95, 8.02, 2.45], [4.81, 0.99, 4.82], [3.43, 10.62, 6.72], [6.75, 4.31, 4.76], [1.39, 4.91, 7.92], [9.29, 0.17, 7.2], [8.76, 2.1, 4.92], [3.07, 0.1, 2.04], [1.36, 2.72, 9.48], [8.18, 5.51, 0.26], [5.21, 6.39, 10.42], [4.11, 4.26, 4.76], [10.53, 7.37, 10.58], [4.79, 2.45, 2.59], [5.59, 6.54, 5.53], [3.9, 8.72, 9.94], [1.25, 9.51, 0.42], [5.28, 4.32, 6.99], [9.77, 1.33, 9.6], [6.96, 4.83, 8.83], [1.99, 8.49, 2.61], [7.27, 9.32, 3.16], [9.11, 10.32, 0.8], [10.66, 6.76, 7.17], [5.96, 9.55, 5.79], [3.73, 9.17, 4.6], [3.56, 4.33, 0.91], [3.37, 3.94, 9.29], [1.73, 2.31, 1.3], [9.06, 10.26, 4.49], [6.99, 8.06, 0.89], [5.73, 10.42, 1.51], [7.93, 8.03, 5.96], [4.27, 1.68, 0.06], [9.26, 2.88, 0.62], [2.36, 2.14, 3.97]], "Si": [[4.41, 10.3, 5.48], [5.82, 2.13, 10.23], [2.7, 5.44, 4.79], [6.15, 8.95, 1.96], [1.31, 1.76, 2.73], [9.71, 7.18, 3.07], [2.16, 3.51, 8.27], [1.78, 9.92, 1.96], [5.46, 4.95, 5.54], [8.37, 5.42, 9.34], [4.73, 7.53, 9.24], [10.18, 0.12, 8.55], [6.39, 3.6, 7.93]]}}, "density": {"method": "The volume that VASP's r²SCAN+rVV10 gave after the learned potential's quench.", "known_error": "It was 4% from the measured density (root mean square) in 45 oxide glasses and dense films.", "g_per_cm3": 2.81}, "thermal_conductivity": {"method": "Calculated by the harmonic theory of Allen and Feldman, in r²SCAN+rVV10 without spin, by our plane-wave PAW DFT code. That relaxed the cell's atoms again at its volume, to 0.003 eV/Å, and found its force constants by perturbation theory, at 500 eV and Γ. They were interpolated to 4×4×4 wavevectors, with the long-ranged forces of the Born charges. A mode's diffusivity sums its couplings to the others by the heat flux, and we gave that sum's delta function a Gaussian's standard deviation of 1.5 meV, which is four spacings of the lower half of the modes. The modes have Bose–Einstein statistics, and the structure is frozen at every temperature. Anharmonicity, the long free paths of sound waves, any electrons' heat and a film's interfaces are left out.", "known_error": "It usually reads low, and it failed its check on films. For about 55 bulk oxide glasses at room temperature, it gave a median 0.8 of the measured value, and 0.65 to 1.1 for eight in ten. About a quarter of those were measured as diffusivities, which we multiplied by our own heat capacities. For 19 oxide and nitride films the median was 0.8 too, but that range was 0.5 to 1.6, and it predicted the changes between one laboratory's films no better than assuming none. In–Zn and In–Ga–Zn oxides read 0.45 to 0.75, and no oxide of Hf or Zr could be checked. Other temperatures are nearly unchecked, and the cold values can be much lower still, as Si₃N₄'s was at 100 K.", "at_300_k_w_per_m_k": 1.08, "along_x_y_and_z_at_300_k_w_per_m_k": [0.991, 1.12, 1.12], "by_temperature_w_per_m_k": {"100 K": 0.441, "150 K": 0.672, "200 K": 0.848, "250 K": 0.979, "300 K": 1.08, "400 K": 1.21, "500 K": 1.28, "600 K": 1.33}}, "dielectric_response": {"method": "Perturbation theory in r²SCAN+rVV10 by our DFT code, on a shifted 2×2×2 mesh, with the ions' part from the harmonic modes at Γ. One soft mode can dominate that part in a cell.", "known_error": "These weren't themselves checked against measurements. In 356 oxide cells both constants were a median 2% above those of a method in VASP, whose static constant erred by about 25% against measured oxides. That one was 1.6 to 1.8 times too high for five of nine films with much La or Zr, and only 0.4 to 0.6 of the four highest measured constants, those of Nb₂O₅, SrTa₂O₆, LaLuO₃ and a bismuth borate.", "electronic_dielectric_constant": 2.55, "static_dielectric_constant": 6.61, "mean_born_charges_e": {"Al": 2.74, "O": -1.72, "Si": 3.1}}, "run_times": ["r²SCAN+rVV10 relaxation, perturbation theory with a field and Allen–Feldman sums in our DFT code (104 atoms): 365 s on 16 vCPUs (AMD EPYC)."]}